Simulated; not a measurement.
{"formula": "Tl4Pa3NbO12", "space_group": "Im-3m", "property": "spin–orbit splittings at the band edges", "method": {"name": "r²SCAN with spin–orbit coupling", "program": "dft", "known_error": "In our tests on 11 semiconductors with no atom heavier than tellurium, r²SCAN's split-off energies were typically 5% under the measured ones (in Carrier and Wei, arXiv:cond-mat/0403409), while its gaps are usually too narrow, and its spin splittings have had only one test against measurement (Sakano et al., arXiv:1205.3005)."}, "notes": ["The bands, and so the gap, were made self-consistent with spin–orbit coupling, with no atom moved.", "The crystal has an inversion, which with time reversal keeps every level twofold, so no band's spins are split.", "The remaining notes are on the crystal's structure and ground state.", "Few compounds of Pa have been made, so a missing competing phase is likelier than usual.", "Where empty 5f levels set the gap, that in r²SCAN can be far narrower than a hybrid functional's, and we haven't tested it against measurement.", "With spin–orbit coupling a gap in r²SCAN is usually too narrow, so it needn't be nearer the real one than the gap without."], "values": {"r²SCAN_gap_without_the_coupling_eV": 2.46, "r²SCAN_gap_with_the_coupling_eV": 2.28, "valence_top_at": "H", "conduction_bottom_at": "Γ", "valence_split_off_energy_eV": 0.042, "valence_spin_splitting_meV": 0, "valence_spin_splitting_coefficient_α_eV_Å": 0, "conduction_spin_splitting_meV": 0, "conduction_spin_splitting_coefficient_α_eV_Å": 0}, "structure": {"cell": {"a": 8.592}, "sites": [["Tl", "8c", 0.25, 0.25, 0.25], ["Pa", "6b", 0, 0.5, 0.5], ["Nb", "2a", 0, 0, 0], ["O", "12d", 0.25, 0, 0.5], ["O", "12e", 0.237, 0, 0]], "relaxed_in": "r²SCAN", "starting_structure": "a calculated one from the Alexandria database"}, "ground_state": {"method": "r²SCAN", "program": "dft", "energy_above_hull_meV_per_atom": 32, "magnetic_order": "none"}, "notes_on_the_results": {"notes": ["Without the coupling, the valence edge at H is a threefold level. With it, the edge there is twofold, counting spins, and a fourfold level lies 42 meV lower, which is the split-off energy. The coupling has the reverse of its sign in p orbitals, so papers often give this energy a minus sign.", "Without the coupling, the conduction edge isn't a threefold level that lies clear of the other bands, so it gets no split-off energy."]}, "run_times": {"this_property": ["r²SCAN+SOC single point with band energies (20 atoms, 3×3×3 k-mesh, with a search for the band edges over many further k-points): 22 s on 16 vCPUs (Intel Xeon)."]}}